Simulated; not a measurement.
{"formula": "C16H13IN2S", "space_group": "P-1", "property": "Bader charges", "method": {"name": "r²SCAN+rVV10, with Bader's analysis of the density", "program": "our DFT code", "known_error": "In our tests on over 100 crystals, our DFT code's and VASP's mean charges of an element differed by 0.01 e in the median, and by about 0.3 e at most, in perchlorates, where our DFT code's match a calculation with all the electrons."}, "notes": ["Sites are numbered by element in the order of the structure's list, and are given only where an element's atoms differ by 0.05 e or more.", "A Bader charge is not an oxidation state: in a salt it's usually smaller, and in an alloy it also counts how the atoms share the space.", "Our own script averages the atoms' charges, and gives any maximum of the density on a bond between two like atoms of a non-metal or metalloid to those atoms.", "The values leave out spin–orbit coupling.", "The remaining notes are on the crystal's structure and ground state.", "In a crystal of molecules, the gap in r²SCAN+rVV10 was typically 35 to 45% narrower than by G₀W₀ in our tests.", "With spin–orbit coupling a gap in r²SCAN+rVV10 is usually too narrow, so it needn't be nearer the real one than the gap without."], "structure": {"cell": {"a": 7.41, "b": 9.622, "c": 11.459, "alpha": 91.19, "beta": 106.23, "gamma": 110.37}, "sites": [["C", "2i", 0.0237, 0.3169, 0.0078], ["C", "2i", 0.0247, 0.1931, 0.1886], ["C", "2i", 0.1005, 0.3188, 0.1338], ["C", "2i", 0.1281, 0.9353, 0.8829], ["C", "2i", 0.1266, 0.81, 0.0647], ["C", "2i", 0.1535, 0.0831, 0.3754], ["C", "2i", 0.1727, 0.3173, 0.4], ["C", "2i", 0.2035, 0.9371, 0.0107], ["C", "2i", 0.2497, 0.1392, 0.4953], ["C", "2i", 0.3509, 0.3868, 0.6216], ["C", "2i", 0.3493, 0.6333, 0.8557], ["C", "2i", 0.3851, 0.7329, 0.77], ["C", "2i", 0.36, 0.0788, 0.0692], ["C", "2i", 0.3995, 0.1802, 0.9844], ["C", "2i", 0.4565, 0.6755, 0.9793], ["C", "2i", 0.4704, 0.1239, 0.1933], ["H", "2i", 0.0834, 0.4156, 0.966], ["H", "2i", 0.1221, 0.9753, 0.3283], ["H", "2i", 0.1551, 0.4234, 0.3838], ["H", "2i", 0.1836, 0.8096, 0.1628], ["H", "2i", 0.2211, 0.4173, 0.1898], ["H", "2i", 0.2331, 0.5224, 0.8246], ["H", "2i", 0.2485, 0.3561, 0.6771], ["H", "2i", 0.298, 0.6988, 0.6738], ["H", "2i", 0.3155, 0.0894, 0.5705], ["H", "2i", 0.3703, 0.4995, 0.5992], ["H", "2i", 0.4283, 0.5987, 0.0458], ["H", "2i", 0.4965, 0.3788, 0.6678], ["H", "2i", 0.4442, 0.0471, 0.2602], ["N", "2i", 0.1074, 0.1964, 0.3169], ["N", "2i", 0.2611, 0.2846, 0.508], ["S", "2i", 0.2494, 0.1034, 0.8345], ["I", "2i", 0.194, 0.7102, 0.4012]], "relaxed_in": "r²SCAN+rVV10", "starting_structure": "a measured one from the Crystallography Open Database"}, "values": {"mean_charges_e": {"C": 0.13, "H": 0.1, "N": -1.36, "S": 0.21, "I": -0.73}, "charges_of_unlike_sites_e": {"C1": -0.01, "C2": 0.37, "C3": 0.0, "C4": -0.18, "C5": -0.02, "C6": 0.37, "C7": 1.05, "C8": 0.02, "C9": 0.43, "C10": 0.29, "C11": -0.04, "C12": -0.04, "C13": 0.01, "C14": -0.21, "C15": 0.0, "C16": -0.03, "H1": 0.06, "H2": 0.17, "H3": 0.22, "H4": 0.09, "H5": 0.06, "H6": 0.06, "H7": 0.09, "H8": 0.08, "H9": 0.15, "H10": 0.08, "H11": 0.05, "H12": 0.08, "H13": 0.06}, "mean_basin_volumes_Å3": {"C": 10.5, "H": 6.6, "N": 11.6, "S": 26.3, "I": 57.6}}, "ground_state": {"method": "r²SCAN+rVV10", "program": "our DFT code", "energy_above_hull_meV_per_atom": 195, "magnetic_order": "none"}, "run_times": {"this_property": ["Our DFT code, r²SCAN+rVV10 single point with Bader charges (66 atoms, 60 k-points): 40 s on 16 vCPUs (AMD EPYC)."]}}